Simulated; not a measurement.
{"material": "monolayer SnO on ZrSiSe", "family": "contacts to monolayer semiconductors", "design": {"channel": "SnO", "contact": "ZrSiSe", "face": null}, "system": "monolayer SnO on ZrSiSe", "channel": "SnO", "contact": "ZrSiSe", "contact_structure": "ZrSiS type", "contact_face": "(001)", "method": "One unstrained sheet on a slab of the contact, relaxed in r²SCAN+rVV10 by our DFT code, with 0.1 eV of Gaussian smearing, from a structure that the learned potential PET-MAD had chosen and relaxed. The free sheet's HSE06 band edges, with spin–orbit shifts from r²SCAN in VASP, are placed by the electrostatic potential at the sheet's innermost atoms. The values are the cells' weighted mean.", "check_against_measurements": {"summary": "Against published spectra of 18 monolayers on clean conductors (such as those of Bruix et al.), hole barriers were 0.20 eV off (root mean square, and 0.64 at worst), and the change from one channel to another 0.13 eV off, while three monolayer transistors' electron barriers (Xing et al. and Liu et al.) were 0.16 to 0.63 eV under the calculated ones. The change from one contact to another is much less sure: in those spectra it was 0.23 eV off, no better than predicting no change (0.20), and in devices, mostly of thicker flakes that were calculated as one sheet, it was 0.34 eV off against 0.42, a gain that rests on one laboratory's series, with only 5 of 14 large calculated changes measured at half their size or more. One more measured contact gave no result, as its relaxation didn't settle. A later comparison, with one spectrum each of MoSSe, WSSe, PtTe₂, phosphorene, arsenene and PbI₂ (such as that of Sakano et al.), was worse: their hole barriers were 0.38 eV off (0.73 for phosphorene), and a change of channel 0.41 eV, against 0.73 for predicting none. Beyond those, only the dichalcogenides of Mo and W, PtSe₂, InSe and GaSe were compared. The other properties, the metallic compounds and most of the other contacts weren't.", "properties": {"electron barrier": {"bar": "missed, with an error of 0.23 eV in a change of contact in spectra, against 0.20 for predicting no change, though it met the bar in devices and, over all the spectra, for a change of channel", "least_change_taken_as_resolved": "0.45 eV"}, "hole barrier": {"bar": "missed, with an error of 0.23 eV in a change of contact in spectra, against 0.20 for predicting no change, though it met the bar in devices and, over all the spectra, for a change of channel", "least_change_taken_as_resolved": "0.45 eV"}}, "failed": {"a barrier's change between two contacts, against spectra": "an error in a change of 0.23 eV, against a bar of 0.40 and 0.20 for predicting no change, though it beat that against devices"}}, "limits": "This is an ideal, clean and static contact to an undoped sheet, unlike a metal that is evaporated straight onto one. The free sheet's edges are moved rigidly, which leaves out the contact's screening of the gap and the mixing of their states. Barriers read from transistors can be far lower. Only pure Fe, Co and Ni have spin, and no charge density wave is looked for, though a contact's free top layer can relax into one. The sheet can shift one thin slab's work function by up to about 0.3 eV.", "caution": "Some of these results are doubtful; see the notes after them.", "definitions": "The electron barrier is the sheet's conduction edge less the Fermi level, and the hole barrier the Fermi level less its valence edge. The spacing is between the two facing planes of atoms. The work of separation parts the two without letting either relax.", "free_sheet": {"structure": "litharge type", "lattice_A": [3.755, 3.755], "ionisation_energy_eV": 6.131, "electron_affinity_eV": 2.143}, "values": {"electron_barrier_eV": 2.26, "hole_barrier_eV": 1.729, "work_function_of_slab_underside_eV": 4.906, "vacuum_level_change_on_adding_sheet_eV": -0.464, "rigid_work_of_separation_J_per_m2": 0.42, "spacing_between_outer_planes_A": 3.102}, "cells": [{"contact_thickness": "2 layers", "contact_strains": [0.0392, 0.0392], "area_A2": 14.1, "weight": 0.341, "values": {"electron_barrier_eV": 1.495, "hole_barrier_eV": 2.493, "work_function_of_slab_underside_eV": 4.986, "vacuum_level_change_on_adding_sheet_eV": -1.267, "rigid_work_of_separation_J_per_m2": 0.786, "spacing_between_outer_planes_A": 2.087}, "largest_force_eV_per_A": 0.005, "structure_from_learned_potential": {"cell_A": [[3.755, 0.0, 0.0], [0.0, 3.755, 0.0], [0.0, 0.0, 32.931]], "symbols": ["Sn", "Sn", "O", "O", "Se", "Zr", "Si", "Si", "Zr", "Se", "Se", "Zr", "Si", "Si", "Zr", "Se"], "positions_A": [[3.758, -0.006, 25.931], [5.637, 1.87, 23.609], [3.759, 1.872, 24.749], [5.635, -0.005, 24.75], [0.003, -0.002, 21.548], [1.879, 1.875, 20.524], [-0.0, 1.876, 18.396], [1.876, -0.002, 18.397], [0.0, 0.0, 16.27], [1.877, 1.877, 15.308], [0.0, 0.0, 13.28], [1.877, 1.877, 12.325], [0.0, 1.877, 10.186], [1.877, 0.0, 10.186], [0.0, 0.0, 8.056], [1.877, 1.877, 7.0]]}, "structure_after_dft": {"cell_A": [[3.755, 0.0, 0.0], [0.0, 3.755, 0.0], [0.0, 0.0, 32.931]], "symbols": ["Sn", "Sn", "O", "O", "Se", "Zr", "Si", "Si", "Zr", "Se", "Se", "Zr", "Si", "Si", "Zr", "Se"], "positions_A": [[3.756, -0.001, 25.927], [5.633, 1.876, 23.612], [3.756, 1.876, 24.761], [5.633, -0.001, 24.762], [0.0, -0.001, 21.525], [1.878, 1.877, 20.496], [0.0, 1.877, 18.377], [1.878, -0.0, 18.376], [0.0, 0.0, 16.245], [1.877, 1.877, 15.294], [0.0, 0.0, 13.289], [1.877, 1.877, 12.336], [0.0, 1.877, 10.199], [1.877, 0.0, 10.199], [0.0, 0.0, 8.088], [1.877, 1.877, 7.025]]}}, {"contact_thickness": "2 layers", "contact_strains": [-0.0203, -0.0203], "area_A2": 112.79, "weight": 0.659, "values": {"electron_barrier_eV": 2.656, "hole_barrier_eV": 1.333, "work_function_of_slab_underside_eV": 4.865, "vacuum_level_change_on_adding_sheet_eV": -0.048, "rigid_work_of_separation_J_per_m2": 0.23, "spacing_between_outer_planes_A": 3.628}, "largest_force_eV_per_A": 0.016, "structure_from_learned_potential": {"cell_A": [[7.51, 7.51, 0.0], [-7.51, 7.51, 0.0], [0.0, 0.0, 35.601]], "symbols": ["Sn", "Sn", "O", "O", "Sn", "Sn", "O", "O", "Sn", "Sn", "O", "O", "Sn", "Sn", "O", "O", "Sn", "Sn", "O", "O", "Sn", "Sn", "O", "O", "Sn", "Sn", "O", "O", "Sn", "Sn", "O", "O", "Se", "Se", "Se", "Se", "Se", "Se", "Se", "Se", "Se", "Zr", "Zr", "Zr", "Zr", "Zr", "Zr", "Zr", "Zr", "Zr", "Si", "Si", "Si", "Si", "Si", "Si", "Si", "Si", "Si", "Si", "Si", "Si", "Si", "Si", "Si", "Si", "Si", "Si", "Zr", "Zr", "Zr", "Zr", "Zr", "Zr", "Zr", "Zr", "Zr", "Se", "Se", "Se", "Se", "Se", "Se", "Se", "Se", "Se", "Se", "Se", "Se", "Se", "Se", "Se", "Se", "Se", "Se", "Zr", "Zr", "Zr", "Zr", "Zr", "Zr", "Zr", "Zr", "Zr", "Si", "Si", "Si", "Si", "Si", "Si", "Si", "Si", "Si", "Si", "Si", "Si", "Si", "Si", "Si", "Si", "Si", "Si", "Zr", "Zr", "Zr", "Zr", "Zr", "Zr", "Zr", "Zr", "Zr", "Se", "Se", "Se", "Se", "Se", "Se", "Se", "Se", "Se"], "positions_A": [[-1.845, 11.338, 28.449], [0.031, 13.069, 25.948], [-1.851, 13.142, 27.134], [0.029, 11.274, 27.275], [-1.777, 15.019, 28.303], [0.031, 16.967, 25.945], [-1.849, 16.898, 27.134], [0.031, 15.02, 27.002], [1.972, 7.509, 28.601], [3.706, 9.385, 26.106], [1.904, 9.388, 27.427], [3.773, 7.512, 27.289], [1.905, 11.337, 28.452], [3.865, 13.139, 26.103], [1.91, 13.139, 27.135], [3.785, 11.264, 27.286], [1.843, 15.019, 28.3], [3.865, 16.898, 26.1], [1.91, 16.9, 27.132], [3.796, 15.021, 27.276], [1.904, 18.701, 28.447], [3.705, 20.655, 26.105], [1.903, 20.654, 27.425], [3.783, 18.778, 27.281], [5.669, 11.19, 28.448], [7.54, 13.219, 26.244], [5.663, 13.141, 27.423], [7.54, 11.259, 27.269], [5.595, 15.019, 28.596], [7.54, 16.822, 26.248], [5.661, 16.9, 27.422], [7.538, 15.022, 27.558], [0.0, 10.023, 22.534], [2.502, 7.51, 22.593], [5.014, 5.002, 22.565], [-2.5, 7.51, 22.592], [0.0, 4.997, 22.533], [2.498, 2.509, 22.566], [-5.012, 5.002, 22.566], [-2.496, 2.508, 22.566], [0.0, 0.001, 22.561], [0.002, 7.51, 21.407], [2.507, 5.009, 21.401], [-2.503, 10.011, 21.401], [-2.502, 5.008, 21.401], [0.002, 2.502, 21.397], [-5.0, 7.51, 21.41], [2.507, 10.011, 21.402], [5.004, 7.51, 21.41], [0.002, 12.517, 21.398], [1.253, 8.761, 19.244], [3.756, 6.259, 19.245], [-1.251, 11.265, 19.24], [-1.25, 6.26, 19.244], [1.254, 3.756, 19.24], [-3.754, 8.761, 19.245], [-3.754, 3.755, 19.243], [-1.252, 1.251, 19.243], [-6.256, 6.259, 19.243], [-1.251, 8.76, 19.244], [1.252, 6.259, 19.243], [3.756, 3.755, 19.242], [-3.754, 6.258, 19.245], [-1.252, 3.755, 19.239], [1.253, 1.251, 19.243], [1.253, 11.264, 19.24], [3.755, 8.761, 19.245], [6.258, 6.259, 19.242], [0.0, 10.013, 17.073], [2.503, 7.51, 17.073], [5.006, 5.006, 17.073], [-2.503, 7.51, 17.073], [0.0, 5.006, 17.073], [2.503, 2.503, 17.073], [-5.006, 5.006, 17.073], [-2.503, 2.503, 17.073], [0.0, 0.0, 17.073], [0.0, 7.51, 15.975], [2.503, 5.006, 15.975], [-2.503, 10.013, 15.975], [-2.503, 5.006, 15.975], [0.0, 2.503, 15.975], [-5.006, 7.51, 15.975], [2.503, 10.013, 15.975], [5.006, 7.51, 15.975], [0.0, 12.516, 15.975], [0.0, 10.013, 13.61], [2.503, 7.51, 13.61], [5.006, 5.006, 13.61], [-2.503, 7.51, 13.61], [0.0, 5.006, 13.61], [2.503, 2.503, 13.61], [-5.006, 5.006, 13.61], [-2.503, 2.503, 13.61], [0.0, 0.0, 13.61], [0.0, 7.51, 12.51], [2.503, 5.006, 12.51], [-2.503, 10.013, 12.51], [-2.503, 5.006, 12.51], [0.0, 2.503, 12.51], [-5.006, 7.51, 12.51], [2.503, 10.013, 12.51], [5.006, 7.51, 12.51], [0.0, 12.516, 12.51], [1.252, 8.761, 10.338], [3.755, 6.258, 10.338], [-1.252, 11.265, 10.338], [-1.252, 6.258, 10.338], [1.252, 3.755, 10.338], [-3.755, 8.761, 10.338], [-3.755, 3.755, 10.338], [-1.252, 1.252, 10.338], [-6.258, 6.258, 10.338], [-1.252, 8.761, 10.338], [1.252, 6.258, 10.338], [3.755, 3.755, 10.338], [-3.755, 6.258, 10.338], [-1.252, 3.755, 10.338], [1.252, 1.252, 10.338], [1.252, 11.265, 10.338], [3.755, 8.761, 10.338], [6.258, 6.258, 10.338], [0.0, 10.013, 8.178], [2.503, 7.51, 8.178], [5.006, 5.006, 8.178], [-2.503, 7.51, 8.178], [0.0, 5.006, 8.178], [2.503, 2.503, 8.178], [-5.006, 5.006, 8.178], [-2.503, 2.503, 8.178], [0.0, 0.0, 8.178], [0.0, 7.51, 7.0], [2.503, 5.006, 7.0], [-2.503, 10.013, 7.0], [-2.503, 5.006, 7.0], [0.0, 2.503, 7.0], [-5.006, 7.51, 7.0], [2.503, 10.013, 7.0], [5.006, 7.51, 7.0], [0.0, 12.516, 7.0]]}, "structure_after_dft": {"cell_A": [[7.51, 7.51, 0.0], [-7.51, 7.51, 0.0], [0.0, 0.0, 35.601]], "symbols": ["Sn", "Sn", "O", "O", "Sn", "Sn", "O", "O", "Sn", "Sn", "O", "O", "Sn", "Sn", "O", "O", "Sn", "Sn", "O", "O", "Sn", "Sn", "O", "O", "Sn", "Sn", "O", "O", "Sn", "Sn", "O", "O", "Se", "Se", "Se", "Se", "Se", "Se", "Se", "Se", "Se", "Zr", "Zr", "Zr", "Zr", "Zr", "Zr", "Zr", "Zr", "Zr", "Si", "Si", "Si", "Si", "Si", "Si", "Si", "Si", "Si", "Si", "Si", "Si", "Si", "Si", "Si", "Si", "Si", "Si", "Zr", "Zr", "Zr", "Zr", "Zr", "Zr", "Zr", "Zr", "Zr", "Se", "Se", "Se", "Se", "Se", "Se", "Se", "Se", "Se", "Se", "Se", "Se", "Se", "Se", "Se", "Se", "Se", "Se", "Zr", "Zr", "Zr", "Zr", "Zr", "Zr", "Zr", "Zr", "Zr", "Si", "Si", "Si", "Si", "Si", "Si", "Si", "Si", "Si", "Si", "Si", "Si", "Si", "Si", "Si", "Si", "Si", "Si", "Zr", "Zr", "Zr", "Zr", "Zr", "Zr", "Zr", "Zr", "Zr", "Se", "Se", "Se", "Se", "Se", "Se", "Se", "Se", "Se"], "positions_A": [[-1.834, 11.39, 28.514], [0.043, 13.122, 26.028], [-1.884, 13.19, 27.168], [0.046, 11.37, 27.343], [-1.821, 15.018, 28.375], [0.041, 16.918, 26.028], [-1.887, 16.846, 27.17], [0.05, 15.02, 27.157], [1.926, 7.508, 28.665], [3.663, 9.382, 26.178], [1.872, 9.436, 27.527], [3.69, 7.507, 27.359], [1.926, 11.394, 28.512], [3.936, 13.13, 26.158], [1.98, 13.185, 27.156], [3.8, 11.26, 27.34], [1.926, 15.021, 28.355], [3.936, 16.913, 26.159], [1.978, 16.857, 27.154], [3.909, 15.022, 27.312], [1.922, 18.646, 28.513], [3.663, 20.653, 26.179], [1.869, 20.6, 27.525], [3.799, 18.78, 27.346], [5.672, 11.139, 28.513], [7.554, 13.158, 26.314], [5.72, 13.09, 27.513], [7.55, 11.16, 27.342], [5.656, 15.021, 28.644], [7.558, 16.881, 26.314], [5.723, 16.952, 27.511], [7.55, 15.02, 27.526], [-0.001, 10.022, 22.519], [2.499, 7.51, 22.563], [5.014, 5.002, 22.544], [-2.499, 7.51, 22.562], [-0.001, 4.998, 22.519], [2.495, 2.508, 22.546], [-5.014, 5.002, 22.545], [-2.495, 2.508, 22.544], [-0.001, -0.0, 22.535], [-0.0, 7.51, 21.38], [2.503, 5.007, 21.38], [-2.503, 10.013, 21.38], [-2.503, 5.006, 21.38], [-0.0, 2.504, 21.373], [-5.006, 7.51, 21.385], [2.503, 10.013, 21.38], [5.005, 7.51, 21.385], [-0.0, 12.516, 21.373], [1.252, 8.761, 19.219], [3.755, 6.258, 19.22], [-1.252, 11.264, 19.216], [-1.252, 6.258, 19.219], [1.252, 3.755, 19.217], [-3.755, 8.761, 19.22], [-3.755, 3.755, 19.219], [-1.253, 1.251, 19.218], [-6.257, 6.259, 19.218], [-1.252, 8.761, 19.219], [1.252, 6.258, 19.219], [3.755, 3.755, 19.219], [-3.755, 6.258, 19.22], [-1.252, 3.755, 19.216], [1.252, 1.251, 19.218], [1.252, 11.264, 19.217], [3.755, 8.761, 19.22], [6.257, 6.259, 19.218], [0.0, 10.013, 17.048], [2.503, 7.51, 17.048], [5.006, 5.006, 17.048], [-2.503, 7.51, 17.048], [0.0, 5.006, 17.048], [2.503, 2.503, 17.048], [-5.006, 5.006, 17.048], [-2.503, 2.503, 17.048], [0.0, 0.0, 17.048], [0.0, 7.51, 15.955], [2.503, 5.006, 15.955], [-2.503, 10.013, 15.955], [-2.503, 5.006, 15.955], [0.0, 2.503, 15.955], [-5.006, 7.51, 15.955], [2.503, 10.013, 15.955], [5.006, 7.51, 15.955], [0.0, 12.516, 15.955], [0.0, 10.013, 13.598], [2.503, 7.51, 13.598], [5.006, 5.006, 13.598], [-2.503, 7.51, 13.598], [0.0, 5.006, 13.598], [2.503, 2.503, 13.598], [-5.006, 5.006, 13.598], [-2.503, 2.503, 13.598], [0.0, 0.0, 13.598], [0.0, 7.51, 12.505], [2.503, 5.006, 12.505], [-2.503, 10.013, 12.505], [-2.503, 5.006, 12.505], [0.0, 2.503, 12.505], [-5.006, 7.51, 12.505], [2.503, 10.013, 12.505], [5.006, 7.51, 12.505], [0.0, 12.516, 12.505], [1.252, 8.761, 10.335], [3.755, 6.258, 10.335], [-1.252, 11.265, 10.335], [-1.252, 6.258, 10.335], [1.252, 3.755, 10.335], [-3.755, 8.761, 10.335], [-3.755, 3.755, 10.335], [-1.252, 1.252, 10.335], [-6.258, 6.258, 10.335], [-1.252, 8.761, 10.335], [1.252, 6.258, 10.335], [3.755, 3.755, 10.335], [-3.755, 6.258, 10.335], [-1.252, 3.755, 10.335], [1.252, 1.252, 10.335], [1.252, 11.265, 10.335], [3.755, 8.761, 10.335], [6.258, 6.258, 10.335], [0.0, 10.013, 8.172], [2.503, 7.51, 8.172], [5.006, 5.006, 8.172], [-2.503, 7.51, 8.172], [0.0, 5.006, 8.172], [2.503, 2.503, 8.172], [-5.006, 5.006, 8.172], [-2.503, 2.503, 8.172], [0.0, 0.0, 8.172], [0.0, 7.51, 7.01], [2.503, 5.006, 7.01], [-2.503, 10.013, 7.01], [-2.503, 5.006, 7.01], [0.0, 2.503, 7.01], [-5.006, 7.51, 7.01], [2.503, 10.013, 7.01], [5.006, 7.51, 7.01], [0.0, 12.516, 7.01]]}}], "notes_on_the_results": {"notes": ["the two cells' spacings differ by over 0.5 Å, so they are bound in unlike ways, and their mean is neither one's", "some of the sheet's atoms lie about a bond's length from the contact's, so mixed states may lie in its gap"]}, "run_times": ["starting structure from the learned potential PET-MAD, 2 runs (16 to 140 atoms): 20 to 87 s each on 16 vCPUs (AMD EPYC, Intel Xeon).", "r²SCAN+rVV10 relaxation in our DFT code (16 atoms): 27 s on 16 vCPUs (AMD EPYC).", "r²SCAN+rVV10 single point in our DFT code (16 atoms): 31 s on 16 vCPUs (AMD EPYC).", "r²SCAN+rVV10 single points on the whole and its two parts in our DFT code (16 atoms): 35 s on 16 vCPUs (AMD EPYC).", "r²SCAN+rVV10 relaxation in our DFT code (140 atoms): 670 s on 60 vCPUs (AMD EPYC).", "r²SCAN+rVV10 single point in our DFT code (140 atoms): 250 s on 60 vCPUs (AMD EPYC).", "r²SCAN+rVV10 single points on the whole and its two parts in our DFT code (140 atoms): 401 s on 60 vCPUs (AMD EPYC)."]}